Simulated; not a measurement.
{"formula": "Sr3Cu2Ga4", "space_group": "C2/m", "property": "surface energy and work function", "of": {"face": "(0 0 1)", "terminations": ["Ga, with Sr at 0.51 Å beneath it as cut", "Cu, with Sr at 0.49 Å beneath it as cut"]}, "method": {"name": "r²SCAN on a slab", "program": "dft", "known_error": "In our r²SCAN tests on four faces of Fe and Ni, work functions were 0.25 to 1.0 eV too low, and Fe's mean surface energy matched measurement; other magnets' are untested."}, "notes": ["The slab was started in the crystal's magnetic order, and no other was tried at the face.", "The surface stress is rough: in our test on one face of a metal, it went from 0.8 to 1.9 N/m with the mesh and the thickness.", "The cut breaks 15.8 Sr–Ga (3.34 to 3.43 Å), 7.9 Sr–Cu (3.36 Å) and 4.0 Cu–Ga (2.49 Å) bonds per nm², for the two new faces together.", "The slab's two sides differ, so its energy and stress are their means, and any pair of numbers is in the order of the terminations.", "The slab is bare and stoichiometric. A learned potential (PET-OMat) chose its cut and starting positions, from which r²SCAN relaxed it, with its middle held. A reconstruction may have been missed, and no other thickness was tried."], "caution": "The crystal's structure or ground state is in some doubt; see the notes after the results.", "structure": {"cell": {"a": 11.779, "b": 4.293, "c": 8.832, "beta": 99.16}, "sites": [["Sr", "2a", 0, 0, 0], ["Sr", "4i", 0.3307, 0, 0.3341], ["Cu", "4i", 0.3888, 0, 0.7225], ["Ga", "4i", 0.0557, 0, 0.3875], ["Ga", "4i", 0.2787, 0, 0.9413]], "relaxed_in": "r²SCAN", "starting_structure": "a calculated one from the Alexandria database", "slab": {"atoms": 18, "thickness_A": 17.4, "surface_cell": {"a": 4.29, "b": 6.27, "gamma": 110.0}}}, "values": {"mean_surface_energy_J_per_m2": 0.72, "work_function_eV": [3.61, 3.07], "mean_tensile_surface_stress_averaged_over_directions_N_per_m": -0.1, "outer_atoms_move_out_from_slab_middle_A": [{"Ga": -0.16}, {"Cu": -0.32}]}, "ground_state": {"method": "r²SCAN", "program": "dft", "energy_above_hull_meV_per_atom": 51, "magnetic_order": "antiferromagnetic"}, "notes_on_the_results": {"notes": ["Another cut of this face gives 0.77 J/m².", "The remaining notes are on the crystal's structure and ground state.", "Only some starts reach its moments, and DFT often gives such a metal moments that the real one lacks, so this one's may not be real."]}, "run_times": {"this_property": ["The learned potential PET-OMat, first guess at the structure, which DFT may not use (9 atoms): 13 s on 4 vCPUs (AMD EPYC).", "The learned potential PET-OMat, screening and relaxations of candidate slabs, 3 runs (at most 96 atoms): from 43 s (1 face) to 5.4 min (15 faces) on 16 vCPUs (AMD EPYC), summing to 6.9 min.", "r²SCAN relaxation in a fixed cell, 7 runs (spin-polarised, cell with vacuum): from 2.6 min (18 atoms, 81 k-points, 4 steps) to 13 min (36 atoms, 18 k-points, 9 steps) on 16 vCPUs (Intel Xeon), summing to 40 min.", "r²SCAN single point, 12 runs: from 63 s (9 atoms, 1,092 k-points) to 16 min (36 atoms, 39 k-points, spin-polarised, cell with vacuum) on 16 vCPUs, summing to 76 min.", "Together these used 33 vCPU-hours.", "These runs were for 6 cuts of its faces together."]}}